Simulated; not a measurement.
{"formula": "ErOs2", "space_group": "P6_3/mmc", "property": "Mössbauer parameters", "of": {"nucleus": "189Os"}, "method": {"name": "r²SCAN", "program": "our DFT code", "known_error": "These runs use's own PAW data, which differ from the ground state's."}, "notes": ["The parameters are for atoms at rest. Velocities are for the γ ray of 36.2 keV. The coupling is eQVzz, for the ground level's tabulated quadrupole moment Q of +860 mb (Stone, IAEA, INDC(NDS)-0833, 2021). A site's number counts its element's sites in the structure's order.", "The isomer shift is against a source of ¹⁸⁹Ir, from the density at the nucleus by a straight line that is fitted to the measured shifts of 5 sites. So few sites, none of them in an alloy, make the known error itself unsure, and three of them are complex ions, which we calculated in salts of our own choice. We haven't compared this nucleus's calculated couplings with measured ones. Any hyperfine field from the 4f moments of Er is left out.", "Spin–orbit coupling is left out, which can move the gradients at and beside Os. In our tests it moved some heavy elements' by next to nothing, and Bi's in Bi₂Se₃ by over half.", "The remaining notes are on the crystal's structure and ground state.", "Er is calculated as trivalent, with its 4f electrons held in the core, so their moment and levels are left out. Its PAW file is pslibrary's, regenerated with an added f projector that was set by agreement with VASP.", "The ground state's values with spin–orbit coupling are our DFT code's without it, plus the changes that VASP finds in r²SCAN, since our DFT code can't add it with our PAW files that hold 4f electrons in the core."], "structure": {"cell": {"a": 5.255, "c": 8.803}, "sites": [["Er", "4f", "1/3", "2/3", 0.0657], ["Os", "2a", 0, 0, 0], ["Os", "6h", 0.8281, 0.6562, 0.25]], "relaxed_in": "r²SCAN", "starting_structure": "a calculated one from the Materials Project"}, "values": {"sites": {"Os1": {"isomer_shift_mm_per_s": -1.05, "quadrupole_coupling_mm_per_s": -15.4, "Vzz_1e21_V_per_m2": -21.6, "asymmetry": 0, "Vzz_axis": "along c"}, "Os2": {"isomer_shift_mm_per_s": -1.59, "quadrupole_coupling_mm_per_s": -10.31, "Vzz_1e21_V_per_m2": -14.5, "asymmetry": 0.28, "Vzz_axis": "at right angles to c"}}, "mean_isomer_shift_mm_per_s": -1.45}, "ground_state": {"method": "r²SCAN", "program": "our DFT code", "energy_above_hull_meV_per_atom": 0, "magnetic_order_without_4f_moments": "none"}, "notes_on_the_results": {"notes": ["At Os2, a coarser mesh of k-points changes the quadrupole coupling by 0.61 mm/s.", "By Löwdin's projections in our DFT code, Os1's d orbitals hold 6.98 electrons, and dxy + dx²−y² − (dxz + dyz)/2 − dz² is +0.19, with z along the axis of Vzz; Os2's d orbitals hold 6.93 electrons, and dxy + dx²−y² − (dxz + dyz)/2 − dz² is +0.22, with z along the axis of Vzz. These counts move charge from anions to cations, so they compare only between sites with like neighbours, and to about 0.03 electron. A positive imbalance makes Vzz more positive, but uneven p orbitals, which aren't counted, often outweigh it."]}, "run_times": {"this_property": ["Our DFT code, r²SCAN single point with electric field gradients (12 atoms, 1,152 k-points): 70 s on 4 vCPUs (Intel Xeon).", "Our DFT code, r²SCAN single point with electric field gradients on a coarser k-mesh as a check (12 atoms, 600 k-points): 66 s on 4 vCPUs (Intel Xeon).", "Our DFT code, r²SCAN single point (12 atoms, 600 k-points): 37 s on 4 vCPUs (AMD EPYC).", "Together these used 12 vCPU-minutes."]}}